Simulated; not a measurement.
{"formula": "BaCa4Mg5", "space_group": "P4/mmm", "property": "optical response and colour of a metal", "method": {"name": "r²SCAN", "program": "dft", "known_error": "In our tests on 21 metals, its reflectance near 633 nm missed the measured one by 4 percentage points in the median, but by 19 to 28 in copper, TiN and AuAl₂, and in an earlier test by 38 in VN."}, "notes": ["The spectrum is that of independent particles, without local fields or spin–orbit coupling. The free electrons' damping isn't calculated, but taken as 0.1 eV. The transitions between bands are smeared by 0.1 eV, and their lifetimes, which would smooth peaks and dips, are left out.", "A reflectance is a flat surface's at normal incidence, and the colour is that of its mirror reflection in daylight. They and ε are means over polarisations. The film is free-standing and has that mean ε, and the sunlight is AM1.5G. The sphere is far smaller than the wavelength, and a value for a range is a mean over photon energy. The dip is the lowest clear local minimum from 390 to 750 nm, and its place is only rough.", "The lowest plasmon is taken as the first energy at which ε₁ rises through zero with an ε₂ under 2, or under 5 if that zero is sharp. The strongest peak of energy loss can lie far higher. Over 8 eV ε₁ often grazes zero, so the plasmon can be many eV wide, and another zero could have counted. Its energy hasn't been tested against measurement."], "structure": {"cell": {"a": 4.034, "c": 20.424}, "sites": [["Ba", "1a", 0, 0, 0], ["Ca", "2g", 0, 0, 0.2133], ["Ca", "2g", 0, 0, 0.4048], ["Mg", "1d", 0.5, 0.5, 0.5], ["Mg", "2h", 0.5, 0.5, 0.1212], ["Mg", "2h", 0.5, 0.5, 0.3088]], "relaxed_in": "r²SCAN", "starting_structure": "a calculated one from the Alexandria database"}, "values": {"unscreened_plasma_energy_of_free_electrons_eV": 4.31, "least_unscreened_plasma_energy_over_polarisations_eV": 3.65, "polarisation_of_plasmon_and_onset": "across c", "lowest_plasmon_eV": 9.27, "interband_onset_eV": null, "reflectance_percent": {"450 nm": 60, "550 nm": 61, "633 nm": 58, "650 nm": 58}, "permittivity_at_633_nm": {"ε1": -6.1, "ε2": 11}, "dip_in_reflectance": {"wavelength_nm": 390, "reflectance_percent": 53}, "interband_ε2": {"0.5 eV": 60, "0.75 eV": 18, "1 eV": 11, "1.25 eV": 11, "1.5 eV": 9.7, "2 eV": 11, "3 eV": 5.0, "5 eV": 2.0}, "plasmonic_quality_−ε1/ε2_at_633_nm": 0.55, "colour_CIELAB": {"L*": 82, "a*": -1, "b*": 1, "C*": 2}, "sunlight_absorbed_by_an_opaque_piece_percent": 32, "daylight_through_a_10_nm_film_percent": 40, "width_of_hyperbolic_range_eV": 0.0, "absorption_of_a_small_sphere_in_water_um2_per_um3": {"400 to 700 nm": 35, "700 to 1350 nm": 8.1}, "mean_interband_ε2_from_800_to_2500_nm": 17}, "ground_state": {"method": "r²SCAN", "program": "dft", "energy_above_hull_meV_per_atom": 30, "magnetic_order": "none"}, "notes_on_the_results": {"notes": ["The free electrons' plasma energy is 4.31 eV (4.6 across c and 3.6 along c). The plasmon is given for light polarised across c, where the crystal conducts best. With the transitions between bands, the lowest plasmon lies at 9.27 eV, where that polarisation's ε₁ rises through zero and ε₂, with the free electrons' part, is 0.19.", "Up to 8 eV, the mean ε₂ of the transitions between bands has a local peak of 2.8 at 5.4 eV. For light polarised across c, the ε₂ of the transitions between bands is already over 1 at 0.3 eV, the lowest energy that is looked at, so no onset is given. A clear window, in which it stays under 1 just above the plasmon, is looked for only where the plasmon lies under 5 eV.", "Between 0.5 and 5 eV, a small sphere of it in water absorbs with its most prominent peak at 4.19 eV, where its cross-section for each volume is 179 μm² per μm³ and ε is −2.8 + 2.2i for the polarisation that absorbs most. The sphere's plasmon needs ε₁ near −3.5 and a small ε₂."]}, "run_times": {"this_property": ["r²SCAN single point with independent-particle optics (10 atoms, 256 k-points, 128-point k-mesh for the optics, 168 bands, k·p interpolation between the k-points): 79 s on 4 vCPUs (AMD EPYC)."]}}